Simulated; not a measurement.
{"property": "formation energy and charge levels of a defect in a 2D semiconductor or insulator", "host": "monolayer MoS₂ (2H)", "formula": "MoS2", "defect": "an adatom of Se", "symbol": "Se_ad", "series": ["Adatoms on monolayer MoS₂, with what is put in changing", "Monolayers with Se as an adatom, with the host changing"], "method": "Plane-wave PAW DFT in our DFT code, on a free-standing monolayer that repeats only in its plane, with no symmetry and no vibrations. r²SCAN+rVV10 made 73 rough relaxations in a cell of 48 sites at one k-point, from different sites, remade bonds, random moves and net spins, and from the lowest neutral shapes among 120 relaxations in the learned potential PET-MAD and in another. r²SCAN+rVV10 relaxed the lowest few at each charge in the main cell of 108 sites at Γ, and HSE06, which has no dispersion here, relaxed the lowest few of those, and each charge's shape at the next. r²SCAN+rVV10 also tried HSE06's lowest. rev-vdW-DF2 relaxed only r²SCAN+rVV10's lowest, or failing that HSE06's. Each of these three functionals has its own lattice, which is held. Forces were brought under 0.025 eV/Å. The charges from −2 to +2 were tried. The screened hybrid is a single point on HSE06's structure. It is r²SCAN with a share of exact exchange that follows the sheet's calculated screening, from 6% at short range to 100% at long range. Spin–orbit coupling is only in the values that name it, which are single points with any moment along the normal. Each listed charge's lowest state in the main cell was tested by our DFT code's search for lower electronic states. A charged cell is corrected to a lone defect by our own form of the dielectric-slab correction (after Komsa and others, Phys. Rev. X 4, 031044), with r²SCAN+rVV10's static polarisabilities and the far atoms' potentials.", "lab_check_and_known_error": "This kind missed its lab check for levels, sites and ionisation energies, and passed it for the type of doping. The levels were measured by tunnelling in Mo and W dichalcogenides on substrates, while these sheets are free, and are themselves uncertain by 0.1 to 0.35 eV. With spin–orbit shifts added, HSE06's one-electron levels missed 21 measured depths by 0.30 eV on average (14% of the gap, against a mark of 10%), mostly by being shallower, and ordered 87% of clearly different pairs rightly. Its charge transition levels missed 12 by 0.29 eV (15%), the screened hybrid's by 0.27 (14%), and both ordered only 55% rightly. HSE06 had the measured type of doping in 24 of 26 cases, and the site, shape or spin in 10 of 14, some of them measured on thicker crystals, and two hosts' ionisation energies missed by 3% on average. Before doubtful measurements were set aside those were 25 of 29, 10 of 15 and, for three hosts, 6%. No formation energy was checked against a measurement. In r²SCAN+rVV10, and mostly in Mo and W dichalcogenides, a cell about twice as large moved formation energies and levels by 0.02 eV on average (under 1% of the mean energy or gap), though a shallow carrier's can move by 0.2. In that functional VASP repeated 49 formation energies to 0.02 eV on average (0.7% of their mean size), and 99 levels to under 0.01 eV (0.3% of the gap). In 59 cases from across this kind, a search with three times the starts found an HSE06 state that was over 0.1 eV lower (4% of a typical gap) at 10 of 195 charges, by up to 0.85 eV, though at none in a Mo or W dichalcogenide.", "definitions": "A defect counts as named while its guests stay near their sites and no other atom leaves its own by most of a bond. Other defects of the same atoms, such as swaps, weren't searched in full. Charge transition levels are thermodynamic, between the lowest shapes and spins found at each charge, and include the weakly screened energy of charging a sheet in vacuum. Of the band gaps, only the screened hybrid's and G₀W₀'s have that energy too, so a level just beyond another method's edge (a negative depth) can be inside a free sheet's gap. The screened hybrid's depths can be a few tenths of an eV too large, as its gap is mostly wider than G₀W₀'s and lacks spin–orbit coupling. A substrate or a dielectric would narrow the gap, and make donors and acceptors shallower. A carrier spreads over the cell if its mean weight on the outer half of the atoms is over 60% of that on all. A charge that is only such a carrier isn't counted, and a method that doesn't hold a charge has no value for its levels. A defect that is positive at mid-gap acts as a donor, and one that is negative as an acceptor, while a neutral one may still be a deep trap. There two charges are given where a level lies within 0.1 eV, and a neutral defect's spread carrier counts as given up. The screening length is 2π times the in-plane polarisability. One-electron levels are Kohn–Sham eigenvalues above that method's valence band, aligned by the far atoms with no charge correction. They're among the ten bands on either side of the last filled one, less those that spread over the cell. Without spin or spin–orbit coupling each holds two electrons. HSE06's solid reservoirs have r²SCAN+rVV10's cells, which are scaled to its own minimum unless they hold layers, chains or molecules. In a limit that is rich in one of the host's elements, the monolayer sets the other's, and no further compound is considered. A method in which the monolayer is unstable against its elements has no such limits. Heights count from the bent sheet, and nearest atoms are in Å from the defect's middle, with z along the normal. Moments are Hirshfeld's. A small v is a vacancy.", "notes": ["At the charge +2, HSE06 didn't hold a further hole at the defect.", "At the charge -1, r²SCAN+rVV10 didn't hold a further electron at the defect.", "At the charge -2, r²SCAN+rVV10 didn't hold a further electron at the defect.", "In the screened hybrid the charge +1 is stable over less than 0.15 eV, which is within the method's error."], "host_values": {"lattice_constants_Å": {"HSE06": [3.15], "r²SCAN+rVV10": [3.172], "rev-vdW-DF2": [3.17]}, "bonds_in_HSE06_Å": {"Mo–S": [2.39]}, "band_gap_eV": {"HSE06": 2.22, "screened hybrid": 2.75, "r²SCAN+rVV10": 1.77, "rev-vdW-DF2": 1.73, "r²SCAN+rVV10 with spin–orbit coupling": 1.73, "G₀W₀ from r²SCAN, on HSE06's structure": 2.49}, "valence_band_from_the_vacuum_eV": {"HSE06": -6.38, "screened hybrid": -6.66, "r²SCAN+rVV10": -6.16, "rev-vdW-DF2": -6.16, "r²SCAN+rVV10 with spin–orbit coupling": -6.12}, "static_screening_length_in_r²SCAN+rVV10_Å": 42.2, "formation_energy_eV_per_formula_unit": {"HSE06": -2.92, "r²SCAN+rVV10": -2.78, "rev-vdW-DF2": -2.68}}, "formation_energy_when_neutral_eV": {"from solid Se (P3_121)": {"HSE06": 1.24, "r²SCAN+rVV10": 1.18, "rev-vdW-DF2": 1.18}}, "energy_released_as_the_free_neutral_atom_joins_the_sheet_eV": {"HSE06": 1.13, "r²SCAN+rVV10": 1.52, "rev-vdW-DF2": 1.63}, "charge_with_the_Fermi_level_at_mid_gap": {"HSE06": "0", "screened hybrid": "0", "r²SCAN+rVV10": "0", "rev-vdW-DF2": "0"}, "charges_stable_within_the_gap": {"HSE06": [0], "screened hybrid": [1, 0]}, "charge_transition_levels": [{"transition": "(+1/0)", "from_the_vacuum_eV": {"HSE06": -6.59, "screened hybrid": -6.57, "r²SCAN+rVV10": -6.47, "rev-vdW-DF2": -6.44, "r²SCAN+rVV10 with spin–orbit coupling": -6.41}, "above_the_valence_band_eV": {"HSE06": -0.21, "screened hybrid": 0.09, "r²SCAN+rVV10": -0.31, "rev-vdW-DF2": -0.28, "r²SCAN+rVV10 with spin–orbit coupling": -0.29}, "below_the_conduction_band_eV": {"HSE06": 2.43, "screened hybrid": 2.66, "r²SCAN+rVV10": 2.08, "rev-vdW-DF2": 2.01, "r²SCAN+rVV10 with spin–orbit coupling": 2.02}}], "agreement_of_the_methods": "HSE06, r²SCAN+rVV10 and rev-vdW-DF2 agree on the sign of the formation energy from the elements, and span 0.06 eV, or 5% of the largest. HSE06, screened hybrid, r²SCAN+rVV10 and rev-vdW-DF2 agree on its charge at mid-gap. From the vacuum, the 4 functionals' (+1/0) levels span 0.15 eV, or 7% of HSE06's gap.", "states": [{"charge": 1, "method": "HSE06", "net_spin_μB": 1, "structure": "One Se lies 2.07 Å beyond the sheet's outer plane of atoms, in line with a site of S along the normal, with 1 S at 2.12 Å.", "largest_moments_μB": ["Se 0.58", "Mo 0.09", "Mo 0.09"], "Bader_charges_e": ["Se +0.22"], "one_electron_levels_in_the_gap_eV": {"HSE06": ["2.18: up, empty, 43% on Mo, 39% on S, 18% on Se", "0.26: down, empty, 50% on Se, 30% on Mo, 19% on S"], "r²SCAN+rVV10 with spin–orbit coupling": ["0.05: empty"]}, "charge_correction_eV": 0.81, "nearest_atoms": ["Se 0.00 0.00 3.63", "S 0.00 0.04 1.51", "S -1.58 -2.66 1.56", "S 1.59 -2.66 1.56", "S -3.17 0.09 1.57", "S 3.17 0.09 1.57", "S -1.58 2.84 1.56", "S 1.59 2.84 1.56"]}, {"charge": 0, "method": "HSE06", "net_spin_μB": 0, "structure": "One Se lies 2.06 Å beyond the sheet's outer plane of atoms, in line with a site of S along the normal, with 1 S at 2.09 Å.", "Bader_charges_e": ["Se -0.05"], "one_electron_levels_in_the_gap_eV": {"HSE06": ["0.11 (×2): filled, 42% on Se, 37% on Mo, 21% on S"], "r²SCAN+rVV10 with spin–orbit coupling": ["0.17 (×2): filled"]}, "nearest_atoms": ["Se 0.00 0.00 3.60", "S 0.00 0.00 1.51", "S 1.58 2.73 1.54", "S 3.15 0.00 1.54", "S -1.58 2.73 1.54", "S -1.57 -2.73 1.54", "S -3.15 0.00 1.54", "S 1.57 -2.73 1.54"]}], "lowest_neutral_shapes_of_the_search": [{"method": "r²SCAN+rVV10, roughly, in the small cell", "above_the_lowest_eV": 0.0, "net_spin_μB": 0, "structure": "One Se lies 2.06 Å beyond the sheet's outer plane of atoms, in line with a site of S along the normal, with 1 S at 2.09 Å."}, {"method": "r²SCAN+rVV10, roughly, in the small cell", "above_the_lowest_eV": 2.13, "net_spin_μB": 0, "structure": "One Se lies 1.22 Å beyond the sheet's outer plane of atoms, with 1 S at 2.12 Å and 1 Mo at 2.75 Å. Of the host's atoms, these have drawn apart: Mo–S from 2.40 to 3.33 Å."}, {"method": "r²SCAN+rVV10, roughly, in the small cell", "above_the_lowest_eV": 2.33, "net_spin_μB": 0, "structure": "One S lies 1.12 Å outwards and 1.22 Å sideways from a site of S, with 1 Se at 2.11 Å and 1 Mo at 2.62 Å. From it, that site's other neighbours are 2 Mo at 3.77 and 3.81 Å. One Se lies 0.55 Å outwards and 0.81 Å sideways from a site of S, with 1 S at 2.11 Å and 2 Mo at 2.61 Å."}], "run_times": ["r²SCAN+rVV10 single point in our DFT code (48 atoms): 16 s on 4 vCPUs (AMD EPYC).", "r²SCAN+rVV10 rough relaxations of the search, up to eight in turn, in our DFT code, 13 runs (49 atoms): 129 to 2,072 s each on 4 vCPUs (AMD EPYC, Intel Xeon).", "relaxations with a learned potential, and not DFT (49 atoms): 8 s on one shared H100.", "relaxations with the learned potential PET-MAD, and not DFT (49 atoms): 107 s on 16 vCPUs (AMD EPYC).", "r²SCAN+rVV10 single point in our DFT code, 4 runs (108 to 109 atoms): 25 to 172 s each on 16 vCPUs (AMD EPYC, Intel Xeon).", "r²SCAN+rVV10 relaxation in our DFT code, 6 runs (109 atoms): 49 to 273 s each on 16 vCPUs (AMD EPYC, Intel Xeon).", "HSE06 single point in our DFT code (108 atoms): 13 s on one H200.", "HSE06 relaxation in our DFT code, 3 runs (109 atoms): 114 to 455 s each on 16 vCPUs (AMD EPYC, Intel Xeon).", "HSE06 search for a lower electronic state in our DFT code, 2 runs (109 atoms): 33 to 45 s each on one H200.", "r²SCAN+rVV10 search for a lower electronic state in our DFT code, 2 runs (109 atoms): 156 to 198 s each on 16 vCPUs (AMD EPYC).", "screened hybrid single point in our DFT code (108 atoms): 22 s on one H200.", "screened hybrid single point with a search for a lower electronic state in our DFT code, 2 runs (109 atoms): 35 to 86 s each on one H200.", "rev-vdW-DF2 single point in our DFT code (108 atoms): 21 s on 16 vCPUs (AMD EPYC).", "rev-vdW-DF2 relaxation with a search for a lower electronic state in our DFT code, 2 runs (109 atoms): 56 to 157 s each on 16 vCPUs (AMD EPYC, Intel Xeon).", "r²SCAN+rVV10 spin–orbit single point in our DFT code (108 atoms): 10 s on one H200.", "r²SCAN+rVV10 spin–orbit single point with a search for a lower electronic state in our DFT code, 2 runs (109 atoms): 15 to 23 s each on one H200."]}